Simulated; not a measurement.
{"formula": "Ba3Pd4Bi4", "space_group": "Immm", "property": "Bader charges", "method": {"name": "r²SCAN+rVV10, with Bader's analysis of the density", "program": "our DFT code", "known_error": "In our tests on over 100 crystals, our DFT code's and VASP's mean charges of an element differed by 0.01 e in the median, and by about 0.3 e at most, in perchlorates, where our DFT code's match a calculation with all the electrons."}, "notes": ["Sites are numbered by element in the order of the structure's list, and are given only where an element's atoms differ by 0.05 e or more.", "A Bader charge is not an oxidation state: in a salt it's usually smaller, and in an alloy it also counts how the atoms share the space.", "Our own script averages the atoms' charges, and gives any maximum of the density on a bond between two like atoms of a non-metal or metalloid to those atoms.", "Electrons between the atoms, as in an electride, count as an atom's unless the density has a maximum there.", "The values leave out spin–orbit coupling."], "values": {"mean_charges_e": {"Ba": 1.3, "Pd": -0.65, "Bi": -0.33}, "charges_of_unlike_sites_e": {"Pd1": -0.54, "Pd2": -0.75, "Bi1": -0.59, "Bi2": -0.06}, "mean_basin_volumes_Å3": {"Ba": 28.1, "Pd": 25.8, "Bi": 32.7}}, "structure": {"cell": {"a": 4.822, "b": 4.839, "c": 27.271}, "sites": [["Ba", "2a", 0, 0, 0], ["Ba", "4j", 0.5, 0, 0.1525], ["Pd", "4i", 0, 0, 0.2493], ["Pd", "4j", 0.5, 0, 0.3992], ["Bi", "4i", 0, 0, 0.4437], ["Bi", "4j", 0.5, 0, 0.2996]], "relaxed_in": "r²SCAN+rVV10", "starting_structure": "a calculated one from the Alexandria database"}, "ground_state": {"method": "r²SCAN+rVV10", "program": "our DFT code", "energy_above_hull_meV_per_atom": 13, "magnetic_order": "none"}, "run_times": {"this_property": ["Our DFT code, r²SCAN+rVV10 single point with Bader charges (11 atoms, 280 k-points): 21 s on 16 vCPUs (AMD EPYC)."]}}